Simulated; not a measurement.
{"formula": "YPt2Zn", "space_group": "Pnma", "property": "relaxed structure and formation energy", "method": {"name": "r²SCAN", "program": "our DFT code", "known_error": "On alloys and other crystals with few anions or none in our tests, it missed measured formation enthalpies by 0.05 eV per atom and volumes by 1.5% on average. Its competing phases and elements may have used any of our builds. Put on one zero, their energies agreed within 0.13 meV per atom in nine of ten, but about one magnetic run in fifty ended in another state."}, "notes": ["A learned potential took the relaxation's first steps, and DFT finished it. No distortion of lower symmetry was looked for, except any that an order of spins or orbitals brings, so the crystal may be unstable against one.", "The values with spin–orbit coupling rest on a further run, with no atom moved. All the others leave it out. In our tests on six compounds, our DFT code and VASP differed by 0.01 eV per atom on average in the coupling's effect on the formation energy.", "The hull is built from a list of measured and predicted phases of these elements, in the same method. Most of those were relaxed by a learned potential and then loosely by DFT, which in a few left the potential's cell as it was.", "In our tests the cohesive energies of 22 transition metals missed by 0.4 eV per atom on average, and a compound carries its elements' errors in proportion.", "The states at the Fermi level are averaged over about 0.1 eV.", "The formation energy is relative to hcp Y (ferromagnetic in r²SCAN, unlike the real metal; the moments lower that metal by about 40 meV per Y atom), fcc Pt and hcp Zn."], "values": {"formation_energy_eV_per_atom": -0.995, "energy_above_hull_meV_per_atom": 60, "cohesive_energy_eV_per_atom": 5.23, "band_gap_eV": 0.0, "states_at_fermi_level_per_eV_per_atom": 0.46, "unenhanced_sommerfeld_coefficient_mJ_per_K2_per_mol_of_atoms": 1.09, "density_g_per_cm3": 12.58, "volume_Å3_per_atom": 17.97, "magnetic_order": "none", "formation_energy_with_spin_orbit_eV_per_atom": -0.962, "band_gap_with_spin_orbit_eV": 0.0, "states_at_fermi_level_with_spin_orbit_per_eV_per_atom": 0.48, "dimensions_of_bonding": 3, "is_polar": false, "nearest_neighbours_Å": {"Pt–Zn": 2.53, "Y–Zn": 2.96}, "neighbours": {"Y": "3 Zn (1 at 2.96, 1 at 3.00 and 1 at 3.06 Å) and 8 Pt at 2.97 to 3.11 Å", "Pt": "3 Zn (1 at 2.53, 1 at 2.54 and 1 at 2.61 Å), 4 Pt (1 at 2.86, 1 at 2.94 and 2 at 3.03 Å) and 4 Y at 2.97 to 3.11 Å", "Zn": "6 Pt (2 at 2.53, 2 at 2.54 and 2 at 2.61 Å) and 3 Y (1 at 2.96, 1 at 3.00 and 1 at 3.06 Å)"}, "shortest_distances_of_other_pairs_Å": {"Zn–Zn": 3.78, "Y–Y": 3.8}, "lowest_mixture_of_other_formulas": [{"formula": "Y6Pt13Zn4", "space_group": "Im-3m", "share_of_atoms": 0.523, "formation_energy_eV_per_atom": -1.118, "structure_is_by_analogy": true}, {"formula": "Y2Pt4Zn3", "space_group": "Cmce", "share_of_atoms": 0.409, "formation_energy_eV_per_atom": -0.977, "structure_is_from": "OQMD"}, {"formula": "YPtZn", "space_group": "Pnma", "share_of_atoms": 0.068, "formation_energy_eV_per_atom": -1.04, "structure_is_by_analogy": true}], "energy_above_that_mixture_meV_per_atom": 60}, "structure": {"cell": {"a": 7.203, "b": 7.107, "c": 5.616}, "sites": [["Y", "4c", 0.0273, 0.25, 0.1427], ["Pt", "8d", 0.1874, 0.0486, 0.5841], ["Zn", "4c", 0.388, 0.25, 0.8535]], "relaxed_in": "r²SCAN", "before_relaxation": {"source": "a calculated one from the Alexandria database", "space_group": "Pnma", "cell": {"a": 7.254, "b": 7.169, "c": 5.675}, "sites": [["Y", "4c", 0.027, 0.25, 0.1449], ["Pt", "8d", 0.189, 0.0486, 0.5811], ["Zn", "4c", 0.3891, 0.25, 0.852]]}}, "notes_on_the_results": {"notes": ["Another structure of this formula, one built by analogy in space group Fm-3m, lies 118 meV per atom above the crystal.", "No lower state came from starting with parallel or opposed spins."]}, "run_times": {"relaxation_and_ground_state": ["The learned potential PET-MAD, first guess at the structure, which DFT may not use (16 atoms): 20 s on 4 vCPUs (Intel Xeon).", "Our DFT code, r²SCAN single point, 3 runs (16 atoms): from 20 s (120 k-points, light settings) to 28 s (36 k-points, spin-polarised) on 4 vCPUs (Intel Xeon), summing to 68 s.", "Our DFT code, r²SCAN single point, 9 runs: from 11 s (16 atoms, 120 k-points, spin-polarised, light settings) to 39 s (32 atoms, 64 k-points, spin-polarised, light settings) on 16 vCPUs, summing to 3.2 min.", "Our DFT code, r²SCAN relaxation (16 atoms, 128 k-points, 6 steps): 21 s on 16 vCPUs (Intel Xeon).", "Our DFT code, r²SCAN single point with band energies (16 atoms, 160 k-points, bands at 170 k-points): 33 s on 16 vCPUs (Intel Xeon).", "Our DFT code, r²SCAN single point with density of states (16 atoms, 64 k-points, 512-point k-mesh for the density of states): 15 s on 16 vCPUs (Intel Xeon).", "Our DFT code, r²SCAN+SOC single point with density of states (16 atoms, 64 k-points, 512-point k-mesh for the density of states): 36 s on 16 vCPUs (AMD EPYC).", "Together these used 85 vCPU-minutes."]}}